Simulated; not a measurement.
{"formula": "Y2ScCu4Ge2Si2", "space_group": "Immm", "property": "relaxed structure and formation energy", "method": {"name": "r²SCAN", "program": "dft", "known_error": "On alloys and other crystals with few anions or none in our tests, it missed measured formation enthalpies by 0.05 eV per atom and volumes by 1.5% on average. Its competing phases and elements may have used any of our builds. Put on one zero, their energies agreed within 0.13 meV per atom in nine of ten, but about one magnetic run in fifty ended in another state."}, "notes": ["A learned potential took the relaxation's first steps, and DFT finished it. No distortion of lower symmetry was looked for, except any that an order of spins or orbitals brings, so the crystal may be unstable against one.", "The hull is built from a list of measured and predicted phases of these elements, in the same method. Most of those were relaxed by a learned potential and then loosely by DFT, which in a few left the potential's cell as it was.", "In our tests the cohesive energies of 22 transition metals missed by 0.4 eV per atom on average, and a compound carries its elements' errors in proportion.", "The states at the Fermi level are averaged over about 0.1 eV.", "Our list of phases has no other structure of this formula, so none was compared."], "structure": {"cell": {"a": 4.109, "b": 6.452, "c": 13.678}, "sites": [["Y", "4i", 0, 0, 0.3706], ["Sc", "2b", 0, 0.5, 0.5], ["Cu", "8l", 0, 0.1908, 0.1748], ["Ge", "4g", 0, 0.2986, 0], ["Si", "4j", 0.5, 0, 0.2133]], "relaxed_in": "r²SCAN", "before_relaxation": {"source": "a calculated one from the Open Quantum Materials Database", "space_group": "Immm", "cell": {"a": 4.118, "b": 6.499, "c": 13.71}, "sites": [["Y", "4i", 0, 0, 0.371], ["Sc", "2b", 0, 0.5, 0.5], ["Cu", "8l", 0, 0.1911, 0.1742], ["Ge", "4g", 0, 0.2981, 0], ["Si", "4j", 0.5, 0, 0.2132]]}}, "values": {"formation_energy_eV_per_atom": -0.661, "energy_above_hull_meV_per_atom": 28, "cohesive_energy_eV_per_atom": 4.75, "band_gap_eV": 0.0, "states_at_fermi_level_per_eV_per_atom": 0.18, "unenhanced_sommerfeld_coefficient_mJ_per_K2_per_mol_of_atoms": 0.41, "density_g_per_cm3": 6.21, "volume_Å3_per_atom": 16.48, "magnetic_order": "none", "dimensions_of_bonding": 3, "is_polar": false, "nearest_neighbours_Å": {"Cu–Si": 2.45, "Cu–Ge": 2.49, "Sc–Ge": 2.82, "Y–Cu": 2.93}, "neighbours": {"Y": "6 Cu (4 at 2.93 and 2 at 2.95 Å), 2 Si at 2.98 Å, 4 Ge at 3.01 Å, 1 Y at 3.54 Å and 2 Sc at 3.68 Å [2 more Si at 3.42 Å]", "Sc": "4 Ge at 2.82 Å, 2 Si at 2.92 Å, 8 Cu at 3.38 Å and 4 Y at 3.68 Å", "Cu": "3 Si (2 at 2.45 and 1 at 2.51 Å), 1 Cu at 2.46 Å, 1 Ge at 2.49 Å and 3 Y (2 at 2.93 and 1 at 2.95 Å)", "Ge": "2 Cu at 2.49 Å, 1 Ge at 2.60 Å, 2 Sc at 2.82 Å and 4 Y at 3.01 Å", "Si": "6 Cu (4 at 2.45 and 2 at 2.51 Å), 1 Sc at 2.92 Å and 2 Y at 2.98 Å [2 more Y at 3.42 Å]"}, "shortest_distances_of_other_pairs_Å": {"Si–Si": 3.95}, "lowest_mixture_of_other_formulas": [{"formula": "YCu2Si2", "space_group": "I4/mmm", "share_of_atoms": 0.455, "formation_energy_eV_per_atom": -0.632, "structure_is_from": "the Materials Project"}, {"formula": "ScCuGe", "space_group": "P-62m", "share_of_atoms": 0.273, "formation_energy_eV_per_atom": -0.706, "structure_is_from": "the Materials Project"}, {"formula": "YCuGe", "space_group": "P6_3/mmc", "share_of_atoms": 0.273, "formation_energy_eV_per_atom": -0.766, "structure_is_by_analogy": true}], "energy_above_that_mixture_meV_per_atom": 28}, "notes_on_the_results": {"notes": ["The formation energy is relative to hcp Y (ferromagnetic in r²SCAN, unlike the real metal; the moments lower that metal by about 40 meV per Y atom), hcp Sc (ferromagnetic in r²SCAN, unlike the real metal; the moments lower that metal by about 40 meV per Sc atom), fcc Cu, diamond Ge and diamond Si.", "No lower state came from starting with parallel or opposed spins."]}, "run_times": {"relaxation_and_ground_state": ["The learned potential PET-MAD, first guess at the structure, which DFT may not use (11 atoms): 13 s on 4 vCPUs (AMD EPYC).", "r²SCAN single point, 9 runs (11 atoms): from 11 s (200 k-points, light settings) to 23 s (480 k-points) on 4 vCPUs (AMD EPYC), summing to 2.4 min.", "r²SCAN single point, 4 runs (22 atoms, spin-polarised, light settings): from 16 s (100 k-points) to 27 s (120 k-points) on 16 vCPUs (AMD EPYC), summing to 91 s.", "r²SCAN relaxation (11 atoms, 240 k-points, 6 steps): 10 s on 16 vCPUs (AMD EPYC).", "r²SCAN single point with band energies (11 atoms, 240 k-points, bands at 210 k-points): 13 s on 16 vCPUs (AMD EPYC).", "Together these used 41 vCPU-minutes."]}}